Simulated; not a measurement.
{"formula": "CdZn3S4", "space_group": "P-43m", "property": "Bader charges", "method": {"name": "r²SCAN, with Bader's analysis of the density", "program": "our DFT code", "known_error": "In our tests on over 100 crystals, our DFT code's and VASP's mean charges of an element differed by 0.01 e in the median, and by about 0.3 e at most, in perchlorates, where our DFT code's match a calculation with all the electrons."}, "notes": ["A Bader charge is not an oxidation state: in a salt it's usually smaller, and in an alloy it also counts how the atoms share the space.", "Our own script averages the atoms' charges, and gives any maximum of the density on a bond between two like atoms of a non-metal or metalloid to those atoms.", "The remaining notes are on the crystal's structure and ground state.", "The gap in r²SCAN is typically 20 to 30% too narrow, by our tests."], "structure": {"cell": {"a": 5.511}, "sites": [["Cd", "1a", 0, 0, 0], ["Zn", "3c", 0, 0.5, 0.5], ["S", "4e", 0.2625, 0.2625, 0.2625]], "relaxed_in": "r²SCAN", "starting_structure": "a calculated one from the Materials Project"}, "values": {"mean_charges_e": {"Cd": 0.92, "Zn": 0.97, "S": -0.96}, "mean_basin_volumes_Å3": {"Cd": 19.6, "Zn": 13.4, "S": 26.9}}, "ground_state": {"method": "r²SCAN", "program": "our DFT code", "energy_above_hull_meV_per_atom": 18, "magnetic_order": "none"}, "run_times": {"this_property": ["Our DFT code, r²SCAN single point with Bader charges (8 atoms, 256 k-points): 6 s on 4 vCPUs (AMD EPYC)."]}}